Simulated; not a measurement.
{"series": "Knocking Cl, kicked with any ligands of its own, off bare Ge(100), with buckled dimers (p(2×2)), along the normal, after a modification (8 in the cell, or 6.3 per nm²)", "what_changes": "the modifier, and with it the site", "about": "These values are gathered from the members' own records, and the series may have further members that aren't given here. A pair of members is compared in the methods that have both. The methods disagree on it if two put it in opposite orders, each by more than any stated margin, and it's otherwise too close to tell if one is within that margin. Signs are counted likewise. A percentage is null where the mean size is within the margin. Agreement between methods doesn't show that they're right.", "quantities": [{"quantity": "the least kick that takes it off, in eV", "methods_and_checks": ["Molecular dynamics in r²SCAN in VASP, on few k-points, with each threshold found to within 3%. Where surfaces are compared, each has one site, chosen for its few bonds to the host, and beside a foreign atom if any is. It needn't be the easiest site. A group's atoms all get the same velocity, and the threshold for a recoil of just one of them could be quite different. A sample was searched again in other functionals. Three thresholds in r²SCAN were checked against electron-beam damage. A threshold's largest part is the energy to free an atom, which was checked by 24 elements' cohesive energies, without zero-point or spin–orbit terms. In r²SCAN those are a mean of 0.36 eV (6%) off, and the differences between elements 0.51 eV (25%), of which 94% have the right sign. The three thresholds meet the marks that were set beforehand, but those differences miss theirs, of 20%, so a comparison between elemental solids is rough."], "members": [{"member": "added Cl: Cl from atom 72, with 1 bond to Ge", "r²SCAN": 3.92}, {"member": "added HCl: Cl from atom 72, with 1 bond to Ge", "r²SCAN": 4.78}]}, {"quantity": "the frozen removal energy, in eV", "methods_and_checks": ["In VASP, on few k-points. The energy to take the kicked atoms far away with every atom frozen, theirs and the slab's, as single points on the r²SCAN structure. The slab and the free atoms are each neutral, and each the lowest that a few starting spins led to. The other methods start from r²SCAN's electronic states, and only rVV10 has long-range dispersion. Nothing relaxes, so it's more than a desorption energy. It can't be measured."], "members": [{"member": "added Cl: Cl from atom 72, with 1 bond to Ge", "r²SCAN": 3.52, "r²SCAN+rVV10": 3.63, "PBEsol": 3.77, "RPBE": 3.24, "HSE06": 3.5}, {"member": "added HCl: Cl from atom 72, with 1 bond to Ge", "r²SCAN": 3.79, "r²SCAN+rVV10": 3.87, "PBEsol": 4.04, "RPBE": 3.52, "HSE06": 3.78}], "agreement": {"margin": 0.1, "all methods": {"on_each_member's_sign": {"agree": 2, "disagree": 0}, "on_each_pair's_order": {"agree": 1, "disagree": 0}}, "r²SCAN+rVV10 against r²SCAN": {"on_each_member's_sign": {"agree": 2, "disagree": 0}, "on_each_pair's_order": {"agree": 1, "disagree": 0}, "mean_difference": 0.095, "mean_absolute_difference_as_percent_of_the_mean_size": 2.6, "mean_absolute_difference_in_changes_between_members_as_percent_of_their_mean_size": 11.1}, "PBEsol against r²SCAN": {"on_each_member's_sign": {"agree": 2, "disagree": 0}, "on_each_pair's_order": {"agree": 1, "disagree": 0}, "mean_difference": 0.25, "mean_absolute_difference_as_percent_of_the_mean_size": 6.8, "mean_absolute_difference_in_changes_between_members_as_percent_of_their_mean_size": 0.0}, "RPBE against r²SCAN": {"on_each_member's_sign": {"agree": 2, "disagree": 0}, "on_each_pair's_order": {"agree": 1, "disagree": 0}, "mean_difference": -0.275, "mean_absolute_difference_as_percent_of_the_mean_size": 7.5, "mean_absolute_difference_in_changes_between_members_as_percent_of_their_mean_size": 3.7}, "HSE06 against r²SCAN": {"on_each_member's_sign": {"agree": 2, "disagree": 0}, "on_each_pair's_order": {"agree": 1, "disagree": 0}, "mean_difference": -0.015, "mean_absolute_difference_as_percent_of_the_mean_size": 0.4, "mean_absolute_difference_in_changes_between_members_as_percent_of_their_mean_size": 3.7}}}]}